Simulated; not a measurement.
{"formula": "CuI", "space_group": "F-43m", "property": "relaxed structure and ground state", "method": {"name": "r²SCAN+D3", "program": "dft", "in_general": "The crystal is relaxed with density functional theory in a plane-wave PAW code, using r²SCAN+D3, with spin. That is r²SCAN, a meta-GGA functional, with the D3(BJ) correction for dispersion forces. DFT starts from a learned potential's guess (PET-MAD or PET-OMat) where that lies near the starting structure, and from the starting structure too where the guess goes far. A few collinear magnetic orders are tried wherever a moment survives, and the relaxation keeps the starting symmetry unless such an order lowers it. All this is at 0 K, for perfectly ordered crystals, without zero-point energy, spin–orbit coupling or a Hubbard U. D3 adds an attraction between pairs of atoms, whose strength goes by their elements and their numbers of neighbours. It is used with Becke–Johnson damping and without its three-body term. D4 has one, but its pair terms differ too, since they depend on charges and have other fitted numbers. In the binding between layers, chains or molecules, that difference outweighed the triples in about half of 38 crystals that we compared. For some elements the pairs' strength can change abruptly with the number of neighbours, which put steps of up to 75 meV per atom in the energies of their measured crystals as we scaled the cells. Such steps turned up with Cr, Mn, Fe, Co, Ni, Ge, Mo, Tc, Ru, Pd, In, Sn, W, Re, Tl and Pb, though seldom with some of them.", "caveats": ["r²SCAN binds monovalent Cu in halides too weakly against divalent Cu and the metal, by 0.3 to 0.5 eV for each Cu atom in our tests against measurement. So it makes the real CuCl, CuBr and CuI unstable, and halides with less Cu too stable.", "Spin–orbit coupling, which is left out, may narrow this gap. In our tests on 207 iodides, pooled over methods from PBE and r²SCAN to hybrids and G₀W₀, it took 0.2 eV off the gap in the median, and up to 0.5."]}, "notes": ["r²SCAN binds monovalent Cu in halides too weakly against divalent Cu and the metal, by 0.3 to 0.5 eV for each Cu atom in our tests against measurement. So it makes the real CuCl, CuBr and CuI unstable, and halides with less Cu too stable."], "structure": {"cell": {"a": 5.98}, "sites": [["Cu", "4a", 0, 0, 0], ["I", "4c", 0.25, 0.25, 0.25]], "relaxed_in": "r²SCAN+D3", "starting_structure": "a measured one from the Crystallography Open Database", "before_relaxation": {"space_group": "F-43m", "cell": {"a": 6.054}, "sites": [["Cu", "4a", 0, 0, 0], ["I", "4c", 0.25, 0.25, 0.25]]}}, "values": {"volume_Å3_per_atom": 26.73, "density_g_per_cm3": 5.91, "formation_energy_eV_per_atom": -0.146, "band_gap_eV": 1.73, "least_direct_gap_eV": 1.73, "magnetic_order": "none"}, "measured": ["Measured at an unlisted temperature: a = 6.054 Å (Hull and Keen, Physical Review B, 1994; COD 9013920). The relaxed volume is 3.6% smaller."], "notes_on_the_results": {"notes": ["Relaxed CuI: space group F-43m, 2 atoms in the primitive cell, 26.73 Å³ per atom, 5.91 g/cm³", "Neighbours: Cu has 4 I at 2.59 Å [CuI₄ tetrahedron]. I has 4 Cu at 2.59 Å.", "Formation energy: −0.146 eV per atom, from fcc Cu (space group Fm-3m) and solid I₂ (space group Cmce).", "Magnetism: no moments survive from a start with parallel spins.", "Band gap (r²SCAN+D3): 1.73 eV, direct, at Γ. Spin–orbit coupling, which is left out, may narrow this gap. In our tests on 207 iodides, pooled over methods from PBE and r²SCAN to hybrids and G₀W₀, it took 0.2 eV off the gap in the median, and up to 0.5."]}, "run_times": {"this_calculation": ["r²SCAN+D3 single point, 2 runs (2 atoms): 2 s (9×9×9 k-mesh) and 4 s (6×6×6 k-mesh, spin-polarised) on 4 vCPUs (Intel Xeon).", "r²SCAN+D3 relaxation (2 atoms, 6×6×6 k-mesh, 3 steps): 4 s on 4 vCPUs (Intel Xeon).", "r²SCAN+D3 single point with band energies, 2 runs (2 atoms, 6×6×6 k-mesh): 2 s (bands at 45 k-points) and 2 s (bands at 8 k-points) on 4 vCPUs (Intel Xeon).", "s-dftd3, D3 dispersion energies at several volumes (2 atoms): 1 s on 4 vCPUs (AMD EPYC).", "Together these used 60 vCPU-seconds."]}}